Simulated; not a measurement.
{"formula": "Zr2AuAl2", "space_group": "P4/mbm", "property": "plasma frequency and Fermi velocity", "method": {"name": "r²SCAN", "program": "The DFT code and BoltzTraP2 26.3.1", "known_error": "In our tests on 28 metals, its plasma frequencies missed the measured ones by 13% in the median and were mostly too high, most of all in the magnets Fe and FeSn, at 1.7 and 2.6 times the measured."}, "notes": ["BoltzTraP2 interpolated the bands from 288 irreducible k-points. The sums over the Fermi surface are at 300 K, without spin–orbit coupling. The plasma frequency is Drude's, unscreened. All electrons are taken to have one mean free path λ, which isn't calculated. Correlations that make electrons heavier are left out."], "structure": {"cell": {"a": 6.592, "c": 4.322}, "sites": [["Zr", "4g", 0.1638, 0.6638, 0], ["Au", "2b", 0, 0, 0.5], ["Al", "4h", 0.3623, 0.8623, 0.5]], "relaxed_in": "r²SCAN", "starting_structure": "a calculated one from the Open Quantum Materials Database"}, "values": {"plasma_frequency_eV": 2.47, "rms_fermi_velocity_1e5_m_per_s": 4.09, "resistivity_times_mean_free_path_1e-16_ohm_m2": 33.6, "lowest_plasma_frequency_eV": 1.66, "highest_plasma_frequency_eV": 3.59, "resistivity_times_mean_free_path_along_best_axis_1e-16_ohm_m2": 16.0, "resistivity_times_mean_free_path_along_worst_axis_1e-16_ohm_m2": 74.8}, "ground_state": {"method": "r²SCAN", "program": "dft", "energy_above_hull_meV_per_atom": 7, "magnetic_order": "none"}, "notes_on_the_results": {"notes": ["The plasma frequency is 1.66 eV in the ab plane and 3.59 along c, with a root mean square of 2.47. On their own k-mesh, these sums have 0.26 states per eV and atom at the Fermi level.", "The resistivity times λ is 74.8 × 10⁻¹⁶ Ω m² in the ab plane and 16.0 along c, with a harmonic mean of 33.6."]}, "run_times": {"this_property": ["r²SCAN single point with band energies (10 atoms, 216 k-points, bands at 54 k-points): 21 s on 4 vCPUs (AMD EPYC).", "r²SCAN single point with band energies, 4 runs (10 atoms, 216 k-points): from 10 s (bands at 120 k-points) to 14 s (bands at 320 k-points) on 16 vCPUs (AMD EPYC), summing to 49 s.", "BoltzTraP2, band interpolation and Boltzmann transport, 3 runs (10 atoms, 5 bands): from 2 s (54 irreducible k-points) to 2 s (288 irreducible k-points) on 4 vCPUs (Intel Xeon), summing to 6 s.", "Together these used 15 vCPU-minutes."]}}